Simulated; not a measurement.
{"material": "Ti₅Ge₃ on ZnSe(001)", "family": "semiconductors under one contact", "design": {"semiconductor": "ZnSe", "face": "(001)", "contact": "Ti5Ge3"}, "name": "Ti₅Ge₃ on ZnSe(001)", "semiconductor": "ZnSe", "semiconductor_face": "(001)", "contact": "Ti5Ge3", "contact_structure": "Mn₅Si₃ type", "contact_space_group": "P6_3/mcm", "spin": "none, so any magnetic order is left out", "terminating_element": null, "segregated_element": null, "method": "Periodic cells of alternating semiconductor and contact, each with two interfaces and its own orientation of the contact, which takes the strain. The learned potential PET-MAD chose each cell's endings and arrangement. Our DFT code then relaxed all but the semiconductor's middle in r²SCAN (PAW, 480 eV). A barrier joins r²SCAN's Fermi level to the bulk's HSE06 band edges through the electrostatic potential in that middle, with spin–orbit coupling in the valence edge. It and the interface energy are means of the cell's two interfaces. The interface energy is against the bulk semiconductor and the strained contact, whose strain energy is the learned potential's, at the chemical potentials given, which are in the middle of any range that is left free, and against the pure element for any added atoms. That with no reservoir has each cell at the potentials that favour it least, of those that the two crystals allow. A relaxation has settled once its forces are under 0.12 eV/Å and the next step promises under 0.03 eV, or once they are under 0.35 eV/Å and two steps have gained under 0.03 eV.", "check_against_measurements": {"summary": "The calculated electron barriers were compared with 84 published values, for cleanly laid metals and a few silicides on 16 semiconductors, and their difference between two semiconductors under one contact was 0.42 eV off (root mean square), or 0.38 eV without two partly finished cases. Diamond, SiC, GaN and ZnO were then set aside, as their barriers had been 0.6 to 1.2 eV off in separate checks of changing the contact, and on the other eleven it was 0.30 eV off, against 0.58 eV for predicting none, with barriers that were 0.16 eV too low on average, and nearly 0.4 eV on ZnS, ZnTe and CdTe. The difference between two contacts on one III–V crystal was worse than predicting none, and so was that between two nitrides or other such compounds on Si or Ge. On Ge, counting a later comparison, six of the seven contacts that were calculated under 0.35 eV measure 0.49 to 0.60. The ordered alloys, InAs, GaSb, AlSb, AlP, BP, BAs, BeTe, CdSe, the polar faces of CdS, compound contacts on any of these but Si and Ge, hole barriers, interface energies and the effect of changing the face are unchecked.", "properties": {"electron barrier": {"bar": "missed, with an error in a change of 0.42 eV, against a bar of 0.40 and 1.50 for predicting no change, once two partly finished cases are counted", "least_change_taken_as_resolved": "0.45 eV"}}, "failed": {"a barrier's change between two contacts on one III–V crystal": "an error in a change of 0.22 eV, against a bar of 0.40 and 0.17 for predicting no change", "a barrier's change between two nitrides or other such compounds on Si or Ge": "an error in a change of 0.36 eV, against a bar of 0.40 and 0.26 for predicting no change"}}, "notes": ["every interface is clean and at 0 K; the search lets the outer 3 to 4 Å of each crystal mix, which for a reactive metal can take up most or all of the contact, as that may be only 11 Å thick", "the search is short and can miss the lowest arrangement, and the barriers have no image lowering or band bending", "the k-mesh is shifted to leave out the zone's centre, so states at a band's very edge aren't sampled; a negative barrier means that the Fermi level lies in the band, and its size is rough", "VASP supplied the band edges' small steps from the k-mesh to the true extrema, and the spin–orbit shift"], "caution": "Some of these results are doubtful; see the notes after them.", "electron_barrier_eV": 0.86, "hole_barrier_eV": 1.43, "hse06_band_gap_eV": 2.29, "interface_energy_J_per_m2": 0.36, "interface_energy_with_no_reservoir_J_per_m2": 1.39, "values_are": "means over the cells", "cells_without_a_result": 0, "barrier_standard_error_eV": 0.27, "barrier_standard_error_is": "from the difference between a cell's two interfaces", "chemical_potentials_against_the_elements_eV": {"Zn": -0.85, "Se": -0.85, "Ti": -0.61, "Ge": -1.01}, "cells": [{"contact_face": "(11-21)", "contact_strains_percent": [-1.3, -3.1], "area_angstrom2": 80.3, "formula": "Ge25Se48Ti47Zn39", "electron_barrier_eV": 0.89, "hole_barrier_eV": 1.4, "interface_energy_J_per_m2": 0.27, "rough_electron_barriers_at_the_semiconductors_upper_and_lower_faces_from_the_field_in_its_middle_eV": [0.47, 1.3], "k_mesh": [4, 4, 1], "largest_force_eV_per_angstrom": 0.031, "relaxation_settled": true, "thickest_mixed_layer_angstrom": 1.1, "contact_atoms": 72, "contact_atoms_over_3.6_angstrom_from_the_semiconductors": 40, "structure_from_the_learned_potential": {"lattice_angstrom": [[4.007, 8.015, 0.0], [-8.015, 4.007, 0.0], [-1.823, 3.214, 38.881]], "species": ["Ge", "Ge", "Ge", "Ti", "Ge", "Ti", "Ge", "Ge", "Ti", "Ti", "Ti", "Ti", "Ti", "Se", "Ti", "Ti", "Ti", "Se", "Ge", "Se", "Se", "Se", "Se", "Zn", "Zn", "Zn", "Zn", "Se", "Se", "Se", "Se", "Se", "Zn", "Zn", "Zn", "Zn", "Zn", "Se", "Se", "Se", "Se", "Se", "Zn", "Zn", "Zn", "Zn", "Zn", "Se", "Se", "Se", "Se", "Se", "Zn", "Zn", "Zn", "Zn", "Zn", "Se", "Se", "Se", "Se", "Se", "Zn", "Zn", "Zn", "Zn", "Zn", "Se", "Se", "Se", "Se", "Se", "Zn", "Zn", "Zn", "Zn", "Zn", "Se", "Se", "Se", "Se", "Se", "Zn", "Zn", "Zn", "Zn", "Zn", "Se", "Se", "Se", "Se", "Se", "Zn", "Zn", "Zn", "Zn", "Zn", "Se", "Se", "Se", "Se", "Se", "Se", "Ti", "Ti", "Ti", "Ti", "Ti", "Ti", "Se", "Ti", "Ge", "Ge", "Ge", "Ti", "Ti", "Ge", "Ge", "Ge", "Ti", "Ti", "Ti", "Ti", "Ti", "Ti", "Ti", "Ti", "Ge", "Ge", "Ge", "Ti", "Ti", "Ge", "Ge", "Ge", "Ti", "Ti", "Ti", "Ti", "Ti", "Ti", "Ti", "Ti", "Ge", "Ge", "Ge", "Ti", "Ti", "Ge", "Ge", "Ge", "Ti", "Ti", "Ti", "Ti", "Ti", "Ti", "Ti", "Ti"], "cartesian_positions_angstrom": [[-0.237, 5.458, -15.128], [-5.062, 3.838, -15.125], [-1.688, 1.849, -14.831], [0.739, 7.79, -14.663], [3.261, 6.996, -14.619], [-7.226, 5.128, -14.591], [-1.604, 9.066, -14.316], [-6.15, 7.512, -14.213], [-3.937, 8.487, -13.579], [-3.603, 2.331, -13.174], [-1.471, 6.663, -13.079], [-0.473, 3.375, -13.052], [1.426, 5.82, -13.047], [-2.584, 4.526, -13.078], [-4.792, 5.494, -13.0], [-2.576, 11.085, -12.958], [2.743, 8.503, -12.497], [0.342, 8.078, -12.038], [-7.094, 5.494, -11.888], [-4.492, 10.122, -11.579], [-3.512, 7.082, -11.49], [-4.866, 3.276, -11.261], [-0.045, 5.079, -11.114], [-1.828, 2.361, -10.511], [-6.087, 5.917, -9.699], [-1.894, 6.101, -9.596], [1.992, 5.942, -9.602], [2.003, 8.134, -8.661], [-2.091, 3.937, -8.552], [-1.923, 8.205, -8.566], [-6.08, 3.932, -8.422], [-5.949, 7.927, -8.379], [0.01, 8.044, -7.145], [-0.063, 3.993, -7.076], [3.955, 8.039, -7.101], [-4.117, 3.987, -7.055], [-3.81, 7.997, -7.058], [0.011, 10.002, -5.65], [-3.988, 6.0, -5.655], [-4.019, 10.024, -5.673], [-0.027, 2.012, -5.653], [0.005, 6.024, -5.704], [2.004, 6.011, -4.25], [-2.004, 2.004, -4.25], [-2.004, 6.011, -4.25], [-2.004, 10.018, -4.25], [-6.011, 6.011, -4.25], [2.004, 8.014, -2.834], [-2.004, 4.007, -2.834], [-2.004, 8.014, -2.834], [-6.011, 4.007, -2.834], [-6.011, 8.014, -2.834], [-4.007, 8.014, -1.417], [0.0, 0.0, -1.417], [0.0, 4.007, -1.417], [0.0, 8.014, -1.417], [-4.007, 4.007, -1.417], [-4.007, 10.018, 0.0], [0.0, 2.004, 0.0], [0.0, 6.011, 0.0], [0.0, 10.018, 0.0], [-4.007, 6.011, 0.0], [-2.004, 6.011, 1.417], [-2.004, 10.018, 1.417], [-6.011, 6.011, 1.417], [2.004, 6.011, 1.417], [-2.004, 2.004, 1.417], [-2.004, 8.014, 2.834], [-6.011, 4.007, 2.834], [-6.011, 8.014, 2.834], [2.004, 8.014, 2.834], [-2.004, 4.007, 2.834], [0.0, 4.007, 4.25], [0.0, 8.014, 4.25], [-4.007, 4.007, 4.25], [-4.007, 8.014, 4.25], [0.0, 0.0, 4.25], [-0.044, 6.006, 5.719], [0.034, 10.0, 5.664], [-3.977, 6.027, 5.667], [-4.043, 10.026, 5.7], [-0.024, 2.002, 5.679], [-6.003, 6.032, 6.995], [-1.997, 9.823, 7.021], [1.958, 5.951, 7.101], [-2.002, 2.076, 7.113], [-2.043, 6.083, 7.181], [-5.679, 3.935, 8.285], [1.878, 3.952, 8.549], [1.972, 8.078, 8.567], [-1.929, 8.026, 8.617], [-2.05, 4.018, 8.664], [-7.81, 4.056, 9.162], [-4.004, 7.76, 9.715], [-0.038, 4.476, 10.002], [-4.057, 3.896, 10.169], [1.614, 8.834, 10.987], [-0.108, 6.7, 11.287], [-7.354, 4.582, 11.431], [-3.788, 5.963, 11.523], [-4.722, 8.954, 11.713], [-0.856, 10.416, 12.097], [-0.968, 3.716, 12.234], [-1.724, 6.082, 13.143], [-3.253, 10.453, 13.141], [1.111, 5.148, 13.162], [-5.559, 4.845, 13.166], [0.296, 8.425, 13.295], [-0.668, 1.457, 13.341], [2.419, 7.203, 13.423], [-4.308, 7.388, 13.731], [-2.084, 8.36, 14.428], [1.354, 2.81, 14.461], [-3.477, 4.933, 14.756], [-4.938, 2.762, 14.776], [-0.999, 4.067, 14.84], [-2.503, 1.93, 15.042], [-0.009, 6.394, 15.292], [-7.136, 4.023, 15.302], [2.375, 7.393, 15.848], [-3.352, 9.41, 16.402], [1.73, 4.427, 16.414], [-0.359, 8.773, 16.398], [-0.29, 2.116, 16.412], [-2.418, 6.509, 16.465], [-5.272, 5.555, 16.471], [-3.016, 3.528, 17.092], [-5.433, 2.923, 17.475], [-0.724, 4.49, 17.496], [1.834, 8.996, 17.892], [0.334, 6.827, 17.971], [-7.678, 4.158, 17.971], [2.833, 6.012, 18.111], [-6.636, 6.51, 18.444], [-1.912, 8.086, 18.44], [-4.345, 7.513, 18.817], [-2.029, 5.487, 19.502], [-4.98, 4.498, 19.499], [-2.978, 10.225, 19.532], [0.942, 4.854, 19.538], [-1.065, 2.576, 19.563], [0.0, 9.606, 19.558], [2.315, 7.567, 20.261], [-0.118, 7.002, 20.632], [-7.42, 4.566, 20.624], [-4.866, 9.049, 20.981], [-6.38, 6.912, 21.102], [-2.362, 8.25, 21.097], [-3.872, 6.101, 21.17], [-1.316, 10.593, 21.56], [-0.605, 4.161, 21.578], [-3.028, 3.561, 21.912], [-0.768, 1.543, 22.577], [0.364, 8.586, 22.614], [-1.676, 6.304, 22.671], [-5.735, 4.945, 22.653], [-3.769, 10.642, 22.654], [1.327, 5.674, 22.694], [-4.393, 7.645, 23.305]]}, "structure_relaxed_in_r2scan": {"lattice_angstrom": [[4.007, 8.015, 0.0], [-8.015, 4.007, 0.0], [-1.851, 3.242, 38.857]], "species": ["Ge", "Ge", "Ge", "Ti", "Ge", "Ti", "Ge", "Ge", "Ti", "Ti", "Ti", "Ti", "Ti", "Se", "Ti", "Ti", "Ti", "Se", "Ge", "Se", "Se", "Se", "Se", "Zn", "Zn", "Zn", "Zn", "Se", "Se", "Se", "Se", "Se", "Zn", "Zn", "Zn", "Zn", "Zn", "Se", "Se", "Se", "Se", "Se", "Zn", "Zn", "Zn", "Zn", "Zn", "Se", "Se", "Se", "Se", "Se", "Zn", "Zn", "Zn", "Zn", "Zn", "Se", "Se", "Se", "Se", "Se", "Zn", "Zn", "Zn", "Zn", "Zn", "Se", "Se", "Se", "Se", "Se", "Zn", "Zn", "Zn", "Zn", "Zn", "Se", "Se", "Se", "Se", "Se", "Zn", "Zn", "Zn", "Zn", "Zn", "Se", "Se", "Se", "Se", "Se", "Zn", "Zn", "Zn", "Zn", "Zn", "Se", "Se", "Se", "Se", "Se", "Se", "Ti", "Ti", "Ti", "Ti", "Ti", "Ti", "Se", "Ti", "Ge", "Ge", "Ge", "Ti", "Ti", "Ge", "Ge", "Ge", "Ti", "Ti", "Ti", "Ti", "Ti", "Ti", "Ti", "Ti", "Ge", "Ge", "Ge", "Ti", "Ti", "Ge", "Ge", "Ge", "Ti", "Ti", "Ti", "Ti", "Ti", "Ti", "Ti", "Ti", "Ge", "Ge", "Ge", "Ti", "Ti", "Ge", "Ge", "Ge", "Ti", "Ti", "Ti", "Ti", "Ti", "Ti", "Ti", "Ti"], "cartesian_positions_angstrom": [[-0.229, 5.456, -15.115], [-5.042, 3.845, -15.108], [-1.681, 1.869, -14.792], [0.757, 7.802, -14.647], [3.272, 7.001, -14.622], [-7.209, 5.14, -14.561], [-1.591, 9.08, -14.332], [-6.13, 7.526, -14.232], [-3.932, 8.533, -13.562], [-3.634, 2.341, -13.15], [-1.488, 6.698, -13.15], [-0.443, 3.426, -13.064], [1.424, 5.809, -13.03], [-2.57, 4.53, -13.004], [-4.793, 5.512, -13.019], [-2.576, 11.069, -12.976], [2.747, 8.496, -12.477], [0.348, 8.051, -12.027], [-7.102, 5.473, -11.876], [-4.491, 10.136, -11.555], [-3.495, 7.094, -11.509], [-4.876, 3.334, -11.25], [-0.004, 5.039, -11.066], [-1.868, 2.371, -10.52], [-6.108, 5.902, -9.693], [-1.857, 6.087, -9.63], [1.984, 5.947, -9.59], [1.996, 8.146, -8.652], [-2.101, 3.924, -8.548], [-1.929, 8.191, -8.57], [-6.096, 3.906, -8.4], [-5.938, 7.915, -8.361], [0.003, 8.043, -7.144], [-0.067, 3.987, -7.076], [3.934, 8.036, -7.089], [-4.121, 3.983, -7.057], [-3.798, 7.987, -7.05], [0.008, 9.999, -5.642], [-3.988, 5.991, -5.644], [-4.018, 10.018, -5.662], [-0.026, 2.01, -5.643], [0.005, 6.021, -5.698], [2.004, 6.011, -4.25], [-2.004, 2.004, -4.25], [-2.004, 6.011, -4.25], [-2.004, 10.018, -4.25], [-6.011, 6.011, -4.25], [2.004, 8.014, -2.834], [-2.004, 4.007, -2.834], [-2.004, 8.014, -2.834], [-6.011, 4.007, -2.834], [-6.011, 8.014, -2.834], [-4.007, 8.014, -1.417], [0.0, 0.0, -1.417], [0.0, 4.007, -1.417], [0.0, 8.014, -1.417], [-4.007, 4.007, -1.417], [-4.007, 10.018, 0.0], [0.0, 2.004, 0.0], [0.0, 6.011, 0.0], [0.0, 10.018, 0.0], [-4.007, 6.011, 0.0], [-2.004, 6.011, 1.417], [-2.004, 10.018, 1.417], [-6.011, 6.011, 1.417], [2.004, 6.011, 1.417], [-2.004, 2.004, 1.417], [-2.004, 8.014, 2.834], [-6.011, 4.007, 2.834], [-6.011, 8.014, 2.834], [2.004, 8.014, 2.834], [-2.004, 4.007, 2.834], [0.0, 4.007, 4.25], [0.0, 8.014, 4.25], [-4.007, 4.007, 4.25], [-4.007, 8.014, 4.25], [0.0, 0.0, 4.25], [-0.051, 6.005, 5.709], [0.048, 10.0, 5.652], [-3.973, 6.024, 5.665], [-4.049, 10.022, 5.686], [-0.02, 2.0, 5.673], [-6.001, 6.022, 6.998], [-1.995, 9.814, 6.996], [1.952, 5.962, 7.097], [-1.991, 2.06, 7.13], [-2.042, 6.063, 7.206], [-5.675, 3.914, 8.278], [1.87, 3.953, 8.531], [1.966, 8.062, 8.579], [-1.923, 8.035, 8.595], [-2.025, 3.997, 8.675], [-7.807, 4.014, 9.17], [-4.003, 7.749, 9.694], [-0.005, 4.473, 10.06], [-4.044, 3.879, 10.179], [1.641, 8.808, 11.028], [-0.128, 6.687, 11.291], [-7.326, 4.608, 11.414], [-3.779, 5.965, 11.44], [-4.737, 8.963, 11.704], [-0.833, 10.417, 12.1], [-1.019, 3.698, 12.244], [-1.764, 6.083, 13.144], [-3.237, 10.441, 13.153], [1.086, 5.137, 13.172], [-5.521, 4.858, 13.153], [0.31, 8.397, 13.314], [-0.634, 1.429, 13.362], [2.431, 7.19, 13.394], [-4.293, 7.362, 13.678], [-2.089, 8.361, 14.443], [1.368, 2.807, 14.48], [-3.482, 4.956, 14.77], [-4.94, 2.768, 14.775], [-1.002, 4.066, 14.827], [-2.496, 1.922, 15.038], [0.005, 6.398, 15.283], [-7.146, 4.02, 15.29], [2.375, 7.386, 15.832], [-3.362, 9.413, 16.425], [1.74, 4.438, 16.432], [-0.367, 8.778, 16.394], [-0.286, 2.123, 16.408], [-2.402, 6.504, 16.494], [-5.281, 5.542, 16.5], [-3.013, 3.512, 17.087], [-5.429, 2.939, 17.486], [-0.734, 4.5, 17.502], [1.832, 9.005, 17.875], [0.33, 6.838, 17.979], [-7.684, 4.166, 17.977], [2.829, 6.022, 18.108], [-6.638, 6.515, 18.448], [-1.917, 8.092, 18.442], [-4.357, 7.542, 18.819], [-2.036, 5.502, 19.512], [-4.983, 4.513, 19.516], [-2.984, 10.24, 19.528], [0.942, 4.87, 19.537], [-1.073, 2.585, 19.556], [-0.002, 9.61, 19.549], [2.314, 7.57, 20.248], [-0.12, 7.021, 20.632], [-7.433, 4.588, 20.619], [-4.871, 9.071, 20.987], [-6.39, 6.935, 21.091], [-2.366, 8.272, 21.083], [-3.88, 6.134, 21.175], [-1.316, 10.613, 21.544], [-0.618, 4.177, 21.566], [-3.052, 3.623, 21.904], [-0.778, 1.581, 22.552], [0.335, 8.634, 22.578], [-1.689, 6.325, 22.669], [-5.74, 4.971, 22.64], [-3.768, 10.658, 22.641], [1.314, 5.697, 22.673], [-4.412, 7.683, 23.336]]}}, {"contact_face": "(10-11)", "contact_strains_percent": [6.2, -4.0], "area_angstrom2": 64.2, "formula": "Ge18Se38Ti33Zn31", "electron_barrier_eV": 0.84, "hole_barrier_eV": 1.45, "interface_energy_J_per_m2": 0.45, "rough_electron_barriers_at_the_semiconductors_upper_and_lower_faces_from_the_field_in_its_middle_eV": [0.5, 1.17], "k_mesh": [4, 4, 1], "largest_force_eV_per_angstrom": 0.065, "relaxation_settled": true, "thickest_mixed_layer_angstrom": 0.4, "contact_atoms": 51, "contact_atoms_over_3.6_angstrom_from_the_semiconductors": 28, "structure_from_the_learned_potential": {"lattice_angstrom": [[-8.015, 0.0, 0.0], [-4.007, -8.015, 0.0], [0.856, 0.739, 37.935]], "species": ["Ti", "Ge", "Ti", "Ge", "Ti", "Ti", "Ge", "Ti", "Ge", "Ti", "Ge", "Ti", "Ti", "Ti", "Se", "Se", "Se", "Se", "Se", "Zn", "Zn", "Zn", "Se", "Se", "Se", "Se", "Zn", "Zn", "Zn", "Zn", "Se", "Se", "Se", "Se", "Zn", "Zn", "Zn", "Zn", "Se", "Se", "Se", "Se", "Zn", "Zn", "Zn", "Zn", "Se", "Se", "Se", "Se", "Zn", "Zn", "Zn", "Zn", "Se", "Se", "Se", "Se", "Zn", "Zn", "Zn", "Zn", "Se", "Se", "Se", "Se", "Zn", "Zn", "Zn", "Zn", "Se", "Se", "Se", "Se", "Zn", "Zn", "Zn", "Zn", "Se", "Se", "Se", "Ti", "Se", "Se", "Ti", "Ti", "Ti", "Ge", "Ti", "Ge", "Ti", "Ge", "Ti", "Ti", "Ge", "Ti", "Ge", "Ti", "Ti", "Ge", "Ti", "Ti", "Ge", "Ti", "Ge", "Ti", "Ti", "Ge", "Ti", "Ti", "Ge", "Ti", "Ge", "Ti", "Ti", "Ge", "Ti", "Ti", "Ge", "Ti"], "cartesian_positions_angstrom": [[-8.954, -6.094, -15.914], [-3.698, -6.165, -15.737], [-2.789, -3.712, -15.437], [-1.168, -1.58, -15.412], [-3.717, -0.784, -14.873], [-5.803, -4.89, -14.825], [-8.345, -4.152, -14.486], [-6.837, -2.14, -14.052], [-9.934, -7.632, -13.922], [-4.594, -7.799, -13.634], [-4.459, -2.96, -13.587], [-2.92, -5.309, -13.214], [-7.734, -6.383, -13.183], [-1.753, -2.658, -12.782], [-2.815, -0.458, -12.454], [-5.326, -5.74, -12.419], [-7.697, -1.534, -11.698], [-8.968, -4.997, -11.539], [-3.778, -3.23, -11.098], [-5.977, -2.151, -9.94], [-2.139, -2.067, -9.588], [-9.791, -5.93, -9.503], [-5.988, -7.912, -8.707], [-6.104, -4.121, -8.598], [-5.935, -0.069, -8.566], [-2.021, -3.999, -8.162], [-0.072, -0.015, -7.184], [-3.858, -0.02, -7.137], [-4.237, -3.998, -7.048], [-7.873, -3.974, -6.975], [-4.024, -6.046, -5.694], [-7.999, -6.049, -5.666], [-8.004, -1.945, -5.65], [-4.019, -1.982, -5.664], [-6.011, -2.004, -4.25], [-2.004, -2.004, -4.25], [-6.011, -6.011, -4.25], [-10.018, -6.011, -4.25], [-6.011, 0.0, -2.834], [-2.004, 0.0, -2.834], [-6.011, -4.007, -2.834], [-10.018, -4.007, -2.834], [-4.007, -4.007, -1.417], [-8.014, -4.007, -1.417], [0.0, 0.0, -1.417], [-4.007, 0.0, -1.417], [-4.007, -2.004, 0.0], [-8.014, -2.004, 0.0], [-4.007, -6.011, 0.0], [-8.014, -6.011, 0.0], [-10.018, -6.011, 1.417], [-6.011, -6.011, 1.417], [-6.011, -2.004, 1.417], [-2.004, -2.004, 1.417], [-10.018, -4.007, 2.834], [-6.011, -4.007, 2.834], [-6.011, 0.0, 2.834], [-2.004, 0.0, 2.834], [-4.007, 0.0, 4.25], [0.0, 0.0, 4.25], [-4.007, -4.007, 4.25], [-8.014, -4.007, 4.25], [-7.997, -6.019, 5.732], [-4.033, -6.022, 5.628], [-3.993, -1.989, 5.69], [-8.021, -2.0, 5.684], [-10.091, -6.08, 7.035], [-6.011, -1.974, 7.064], [-1.99, -2.011, 7.113], [-5.934, -5.99, 7.127], [-2.2, -4.073, 8.44], [-6.061, -3.938, 8.514], [-5.855, -8.016, 8.586], [-5.922, -0.002, 8.572], [-8.129, -4.878, 9.525], [-7.872, -7.331, 9.938], [-7.874, -0.201, 9.967], [-4.125, -3.721, 10.026], [-3.799, -1.539, 11.359], [-9.106, -3.377, 11.433], [-5.122, -5.265, 11.877], [-7.732, -5.462, 12.146], [-7.59, -0.874, 12.404], [-10.047, -6.299, 12.513], [-2.982, -4.078, 13.056], [-5.006, -0.364, 13.216], [-1.959, -1.444, 13.347], [-8.3, -3.619, 13.893], [-4.178, -6.918, 13.858], [-6.9, -7.078, 14.071], [-5.95, -4.54, 14.252], [-4.418, -2.505, 14.586], [-9.114, -5.925, 15.016], [-6.913, -1.734, 15.032], [-3.602, -5.115, 15.613], [-2.012, -2.966, 15.66], [-1.069, -0.534, 15.895], [-3.84, -0.58, 16.054], [-5.997, -6.131, 16.397], [-7.595, -4.051, 16.423], [-5.097, -3.318, 17.096], [-10.928, -7.459, 16.999], [-8.407, -6.724, 17.638], [-9.996, -4.619, 17.687], [-2.924, -2.194, 18.072], [-8.151, -2.141, 17.992], [-5.961, -7.782, 18.355], [-4.384, -5.662, 18.486], [-6.899, -4.909, 19.034], [-5.058, -1.04, 19.062], [-7.571, -0.278, 19.615], [-9.99, -6.182, 19.742], [-9.031, -3.744, 20.04], [-3.8, -3.804, 20.11], [-1.938, -1.325, 20.434], [-7.545, -7.242, 20.458], [-5.034, -6.486, 21.111], [-6.831, -2.613, 20.968], [-4.338, -1.899, 21.681], [-9.956, -7.849, 21.696]]}, "structure_relaxed_in_r2scan": {"lattice_angstrom": [[-8.015, 0.0, 0.0], [-4.007, -8.015, 0.0], [0.886, 0.769, 37.899]], "species": ["Ti", "Ge", "Ti", "Ge", "Ti", "Ti", "Ge", "Ti", "Ge", "Ti", "Ge", "Ti", "Ti", "Ti", "Se", "Se", "Se", "Se", "Se", "Zn", "Zn", "Zn", "Se", "Se", "Se", "Se", "Zn", "Zn", "Zn", "Zn", "Se", "Se", "Se", "Se", "Zn", "Zn", "Zn", "Zn", "Se", "Se", "Se", "Se", "Zn", "Zn", "Zn", "Zn", "Se", "Se", "Se", "Se", "Zn", "Zn", "Zn", "Zn", "Se", "Se", "Se", "Se", "Zn", "Zn", "Zn", "Zn", "Se", "Se", "Se", "Se", "Zn", "Zn", "Zn", "Zn", "Se", "Se", "Se", "Se", "Zn", "Zn", "Zn", "Zn", "Se", "Se", "Se", "Ti", "Se", "Se", "Ti", "Ti", "Ti", "Ge", "Ti", "Ge", "Ti", "Ge", "Ti", "Ti", "Ge", "Ti", "Ge", "Ti", "Ti", "Ge", "Ti", "Ti", "Ge", "Ti", "Ge", "Ti", "Ti", "Ge", "Ti", "Ti", "Ge", "Ti", "Ge", "Ti", "Ti", "Ge", "Ti", "Ti", "Ge", "Ti"], "cartesian_positions_angstrom": [[-9.017, -6.076, -15.91], [-3.739, -6.18, -15.724], [-2.805, -3.712, -15.429], [-1.198, -1.592, -15.394], [-3.746, -0.79, -14.87], [-5.831, -4.892, -14.859], [-8.348, -4.15, -14.469], [-6.834, -2.131, -14.035], [-9.934, -7.633, -13.934], [-4.61, -7.777, -13.651], [-4.475, -2.974, -13.565], [-2.939, -5.315, -13.231], [-7.761, -6.358, -13.185], [-1.758, -2.639, -12.806], [-2.833, -0.446, -12.473], [-5.354, -5.734, -12.431], [-7.722, -1.517, -11.676], [-9.0, -4.986, -11.535], [-3.774, -3.215, -11.069], [-5.924, -2.158, -9.964], [-2.065, -2.071, -9.629], [-9.813, -5.926, -9.491], [-5.981, -7.922, -8.695], [-6.092, -4.128, -8.586], [-5.937, -0.076, -8.567], [-1.999, -3.984, -8.149], [-0.073, -0.017, -7.183], [-3.851, -0.026, -7.143], [-4.228, -4.0, -7.049], [-7.852, -3.978, -6.966], [-4.02, -6.044, -5.684], [-7.997, -6.053, -5.658], [-8.002, -1.946, -5.64], [-4.017, -1.985, -5.654], [-6.011, -2.004, -4.25], [-2.004, -2.004, -4.25], [-6.011, -6.011, -4.25], [-10.018, -6.011, -4.25], [-6.011, 0.0, -2.834], [-2.004, 0.0, -2.834], [-6.011, -4.007, -2.834], [-10.018, -4.007, -2.834], [-4.007, -4.007, -1.417], [-8.014, -4.007, -1.417], [0.0, 0.0, -1.417], [-4.007, 0.0, -1.417], [-4.007, -2.004, 0.0], [-8.014, -2.004, 0.0], [-4.007, -6.011, 0.0], [-8.014, -6.011, 0.0], [-10.018, -6.011, 1.417], [-6.011, -6.011, 1.417], [-6.011, -2.004, 1.417], [-2.004, -2.004, 1.417], [-10.018, -4.007, 2.834], [-6.011, -4.007, 2.834], [-6.011, 0.0, 2.834], [-2.004, 0.0, 2.834], [-4.007, 0.0, 4.25], [0.0, 0.0, 4.25], [-4.007, -4.007, 4.25], [-8.014, -4.007, 4.25], [-7.992, -6.025, 5.726], [-4.036, -6.027, 5.623], [-3.996, -1.991, 5.685], [-8.019, -2.0, 5.678], [-10.088, -6.106, 7.025], [-6.013, -1.992, 7.075], [-1.991, -2.011, 7.116], [-5.933, -6.007, 7.141], [-2.202, -4.094, 8.408], [-6.064, -3.96, 8.526], [-5.876, -8.028, 8.604], [-5.907, -0.015, 8.576], [-8.149, -4.905, 9.538], [-7.874, -7.355, 10.029], [-7.877, -0.248, 9.946], [-4.102, -3.75, 10.04], [-3.792, -1.575, 11.364], [-9.11, -3.381, 11.402], [-5.152, -5.279, 11.858], [-7.715, -5.472, 12.157], [-7.576, -0.872, 12.381], [-10.054, -6.264, 12.561], [-3.034, -4.03, 12.985], [-5.011, -0.364, 13.195], [-1.956, -1.418, 13.388], [-8.305, -3.598, 13.84], [-4.161, -6.954, 13.897], [-6.902, -7.066, 14.074], [-5.957, -4.553, 14.239], [-4.425, -2.5, 14.578], [-9.087, -5.906, 15.017], [-6.914, -1.716, 15.034], [-3.586, -5.094, 15.58], [-1.998, -2.959, 15.628], [-1.039, -0.525, 15.893], [-3.791, -0.576, 16.03], [-5.973, -6.125, 16.372], [-7.566, -4.041, 16.415], [-5.062, -3.309, 17.083], [-10.906, -7.446, 16.964], [-8.398, -6.706, 17.605], [-9.996, -4.601, 17.654], [-2.903, -2.173, 18.057], [-8.148, -2.127, 17.975], [-5.96, -7.745, 18.355], [-4.381, -5.64, 18.467], [-6.893, -4.891, 19.022], [-5.038, -1.016, 19.035], [-7.549, -0.259, 19.586], [-9.973, -6.176, 19.705], [-9.024, -3.725, 20.006], [-3.762, -3.793, 20.098], [-1.921, -1.304, 20.413], [-7.536, -7.217, 20.454], [-5.026, -6.469, 21.098], [-6.85, -2.585, 20.944], [-4.346, -1.874, 21.636], [-9.957, -7.818, 21.673]]}}], "notes_on_the_results": {"notes": ["in cells 1 and 2 the two interfaces together are rich in the semiconductor's anions, as the search could choose among a face's endings and add atoms; a real contact with fewer to draw on could have another barrier", "the search could add or remove atoms at the chemical potentials given, as if from a reservoir, and the interface energy includes what that gained; had the two crystals been their only source, with pure elements left over, the same cells would give 1.39 J/m², or less if those elements reacted in turn", "the calculated gap is 0.2 to 0.4 eV narrower than the measured one"]}, "run_times": ["structure search with the learned potential PET-MAD, 2 runs (120 to 159 atoms): 700 to 1,060 s each on 16 vCPUs (AMD EPYC).", "r²SCAN relaxation in our DFT code, 2 runs (120 to 159 atoms): 241 to 741 s each on 16 vCPUs (AMD EPYC, Intel Xeon).", "r²SCAN single point in our DFT code (159 atoms): 459 s on 60 vCPUs (AMD EPYC).", "r²SCAN single point in our DFT code (120 atoms): 253 s on 16 vCPUs (AMD EPYC)."]}